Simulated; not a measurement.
{"formula": "Pa6C5H", "space_group": "C2/m", "property": "electric field gradients and quadrupole couplings", "method": {"name": "r²SCAN", "program": "dft", "known_error": "In our tests on 74 crystals, 83 quadrupole couplings of various elements lay typically 10% from the measured ones, and within 25% four times in five, though small ones can be far off."}, "notes": ["The gradients are for atoms at rest. Vzz is the tensor's principal value of largest size. A coupling is the size of eQVzz/h, for the isotope's tabulated quadrupole moment Q (Stone, IAEA, INDC(NDS)-0833, 2021). A site's number counts its element's sites in the structure's order.", "Spin–orbit coupling is left out, which can move the gradients at and beside Pa. In our tests it moved some heavy elements' by next to nothing, and Bi's in Bi₂Se₃ by over half.", "At C1, C2 and C3, a coarser mesh of k-points may change the gradient by up to a quarter, or by 0.04 × 10²¹ V/m² where it is small.", "Our tests had no ²H. Where water or a CH₃, NH₃ or NH₄ group turns, a measured coupling is an average, and can be far smaller.", "The remaining notes are on the crystal's structure and ground state.", "Few compounds of Pa have been made, so a missing competing phase is likelier than usual.", "DFT can miss strong correlation in the 5f bands of protactinium, so the real states at the Fermi level may be quite different."], "caution": "Some of these results are doubtful; see the notes after them.", "values": {"sites": {"Pa1": {"Vzz_1e21_V_per_m2": null}, "Pa2": {"Vzz_1e21_V_per_m2": null}, "C1": {"Vzz_1e21_V_per_m2": -0.41, "asymmetry": 0.19}, "C2": {"Vzz_1e21_V_per_m2": 0.19, "asymmetry": 0.77}, "C3": {"Vzz_1e21_V_per_m2": 0.29, "asymmetry": 0.03}, "H": {"Vzz_1e21_V_per_m2": -0.02}}}, "structure": {"cell": {"a": 6.167, "b": 10.684, "c": 6.156, "beta": 109.53}, "sites": [["Pa", "4i", 0.2477, 0, 0.7539], ["Pa", "8j", 0.2492, 0.1679, 0.2503], ["C", "2a", 0, 0, 0], ["C", "4g", 0, 0.3267, 0], ["C", "4h", 0, 0.1652, 0.5], ["H", "2d", 0, 0.5, 0.5]], "relaxed_in": "r²SCAN", "starting_structure": "a calculated one from the Alexandria database"}, "ground_state": {"method": "r²SCAN", "program": "dft", "energy_above_hull_meV_per_atom": 0, "magnetic_order": "none"}, "notes_on_the_results": {"notes": ["In 10²¹ V/m², Vzz comes out as +51.5 (asymmetry 0.01) at Pa1 and +50.1 (asymmetry 0.04) at Pa2. That isn't given as a value, since the f shell may be partly filled, and this calculation can't be relied on for which of its orbitals are filled.", "At H the asymmetry comes out as 0.73, with Vzz towards a neighbouring Pa, and 2H's coupling and highest NQR line as 0.0012 and 0.0012 MHz. Only Vzz is given as a value, and it shows only that the gradient is near zero, since in a metal so small a one may be mostly the k-mesh's noise."]}, "run_times": {"this_property": ["r²SCAN single point with electric field gradients, 2 runs (12 atoms): 32 s (972 k-points) and 37 s (8×8×8 k-mesh) on 16 vCPUs."]}}